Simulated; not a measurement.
{"formula": "Li8SiO6", "space_group": "P6_3cm", "property": "lattice thermal conductivity", "of": {"temperature_K": 600}, "method": {"name": "the phonons' Boltzmann equation with three-phonon, four-phonon and isotope scattering, and wave-like tunnelling between branches, on forces from r²SCAN", "program": "The DFT code, phono3py 4.13 and FourPhonon 1.3, with our own scripts for the force constants", "known_error": "In our test of r²SCAN near 300 K on 7 crystals with such strongly damped phonons, it was typically a factor of 1.4 from the measured value, and mostly too low."}, "notes": ["The conductivity is a mean over directions, for the perfect lattice as it is at 0 K, whether or not that survives to this temperature.", "The force constants were fitted to the forces in 48 randomly displaced supercells, with Born charges found by perturbation theory with r²SCAN.", "The strongest bonds set the cubic forces' share, which says little of a loosely held atom.", "The carriers' medians are weighted by the heat that each mode carries, and that of the free path needn't be the product of the other two. These medians follow whichever modes still carry the heat, so more scattering can raise them.", "Branches are counted from the lowest at each wavevector.", "The phonons' mesh has 147 wavevectors, and a listed mode's share of the heat is that of all its equivalent wavevectors together. The modes nearest Γ also stand for the longer waves that the mesh misses, so their shares, and those of the lowest frequencies, depend on the mesh.", "Tunnelling between branches is in the conductivity, and is left out of the shares of the heat and of the medians.", "An element's sites are numbered in the order in which the structure lists them.", "Wavevectors q are in the reciprocal axes of the conventional cell.", "The remaining notes are on the crystal's structure and ground state.", "The gap in r²SCAN is typically 20 to 30% too narrow, by our tests."], "caution": "Some of these results are doubtful; see the notes after them.", "structure": {"cell": {"a": 5.389, "c": 10.572}, "sites": [["Li", "4b", "1/3", "2/3", 0], ["Li", "6c", 0.3087, 0, 0.1416], ["Li", "6c", 0.3931, 0, 0.7822], ["Si", "2a", 0, 0, 0.4122], ["O", "2a", 0, 0, 0.2545], ["O", "4b", "1/3", "2/3", 0.1921], ["O", "6c", 0.2887, 0, 0.9587]], "relaxed_in": "r²SCAN", "starting_structure": "a measured one from the Crystallography Open Database"}, "values": {"conductivity_W_per_m_K": 4.4, "conductivity_by_axis_W_per_m_K": {"a": 4.5, "b": 4.5, "c": 4.0}, "isotopically_pure_conductivity_W_per_m_K": 4.4, "conductivity_in_100_nm_grains_W_per_m_K": 3.8, "conductivity_by_axis_within_one_100_nm_grain_W_per_m_K": {"a": 4.0, "b": 4.0, "c": 3.5}, "frequency_below_which_heat_is_carried_in_100_nm_grains_cm-1": {"50%": 114, "90%": 233}, "percent_of_heat_by_the_lowest_three_branches_in_100_nm_grains": 68, "lattice_thermal_diffusivity_mm2_per_s": 1.1, "isochoric_heat_capacity_MJ_per_m3_K": 4.17, "heat_carriers": {"median_free_path_nm": 12, "median_speed_km_per_s": 5.1, "median_lifetime_ps": 2.3, "percent_of_heat_capacity_that_carries_half_the_heat": 0.56}, "frequency_below_which_heat_is_carried_cm-1": {"50%": 103, "90%": 202}, "percent_of_heat_by_frequency_cm-1": {"0 to 100": 47, "100 to 150": 33, "150 to 200": 10, "200 to 250": 3, "250 to 300": 1, "300 to 350": 1, "350 to 400": 1, "over 400": 4}, "percent_of_heat_by_branch": {"1": 25, "2": 32, "3": 15, "4": 6, "5": 11, "6": 1, "7 to 90": 11}, "modes_that_carry_the_most_heat": [{"branch": 2, "at": "q = (1/7, 0, 0)", "equivalent_wavevectors": 6, "frequency_cm-1": 57, "speed_km_per_s": 5.5, "lifetime_ps": 9.2, "percent_of_heat": 9.5}, {"branch": 3, "at": "q = (1/7, 0, 0)", "equivalent_wavevectors": 6, "frequency_cm-1": 86, "speed_km_per_s": 8.1, "lifetime_ps": 3.2, "percent_of_heat": 7.2}, {"branch": 5, "at": "q = (1/7, 0, 1/3)", "equivalent_wavevectors": 12, "frequency_cm-1": 125, "speed_km_per_s": 7.8, "lifetime_ps": 1.8, "percent_of_heat": 6.9}, {"branch": 1, "at": "q = (1/7, 0, 0)", "equivalent_wavevectors": 6, "frequency_cm-1": 52, "speed_km_per_s": 5.1, "lifetime_ps": 7.2, "percent_of_heat": 6.5}, {"branch": 2, "at": "q = (1/7, 0, 1/3)", "equivalent_wavevectors": 12, "frequency_cm-1": 77, "speed_km_per_s": 5.1, "lifetime_ps": 3.9, "percent_of_heat": 6.5}, {"branch": 1, "at": "q = (1/7, 0, 1/3)", "equivalent_wavevectors": 12, "frequency_cm-1": 72, "speed_km_per_s": 4.8, "lifetime_ps": 2.6, "percent_of_heat": 3.7}, {"branch": 2, "at": "q = (0, 0, 1/3)", "equivalent_wavevectors": 2, "frequency_cm-1": 57, "speed_km_per_s": 5.3, "lifetime_ps": 8.8, "percent_of_heat": 3.5}, {"branch": 1, "at": "q = (0, 0, 1/3)", "equivalent_wavevectors": 2, "frequency_cm-1": 57, "speed_km_per_s": 5.3, "lifetime_ps": 8.8, "percent_of_heat": 3.5}], "heat_capacity_weighted_anharmonic_linewidth_percent_of_frequency": 5.2, "cubic_forces_at_classical_thermal_displacements_percent_of_harmonic": 27, "four_phonon_percent_of_heat_carrying_phonons_scattering": 8, "tunnelling_percent_of_conductivity": 27}, "ground_state": {"method": "r²SCAN", "program": "dft", "energy_above_hull_meV_per_atom": 0, "magnetic_order": "none"}, "notes_on_the_results": {"notes": ["The conductivity would be 7% higher without four-phonon scattering, and unchanged in the relaxation-time approximation.", "Our own correction for the longest sound waves, which phono3py's mesh samples poorly, gives 15% of the conductivity.", "The grains' walls are taken to scatter every phonon. The conductivity in grains includes 1.2 W/(m K) of tunnelling, which was calculated again with the walls' scattering added to the modes' widths. The values by axis within one grain include tunnelling.", "Tunnelling isn't calculated again for the mean values without four-phonon scattering and with one isotope of each element, but is held at 1.2 W/(m K).", "By the fitted force constants, the lowest optical mode at Γ is 143 cm⁻¹, moving the atoms mostly perpendicular to c, with 61% of its kinetic energy on O (54% on O3), 26% on Si and 13% on Li; and the lowest mode of the waves that double the cell, at A, is 85 cm⁻¹, moving the atoms mostly perpendicular to c, with 55% of its kinetic energy on O (30% on O3 and 17% on O2), 29% on Li (11% on Li3 and 10% on Li2) and 17% on Si. A mode can be low because its atoms are heavy, so these shares needn't show which atom is held most loosely.", "At 600 K its phonons are strongly damped. Heat then also shifts their frequencies, which is left out, and can change the value by a third or more.", "A separate calculation of its harmonic spectrum, by frozen waves, found no imaginary mode at its own wavevectors."]}, "run_times": {"this_property": ["Drawing of randomly displaced supercells: 3 s on 4 vCPUs (Intel Xeon).", "r²SCAN single point, 48 runs: from 6 s (90 atoms, 4 k-points) to 26 s (150 atoms, 2×2×2 k-mesh) on 16 vCPUs (AMD EPYC), summing to 10 min.", "r²SCAN single point, 4 runs (90 atoms, 3 k-points): 18 to 21 s each on 4 vCPUs (AMD EPYC), summing to 78 s.", "r²SCAN DFPT permittivity and Born charges with their ground state (30 atoms, 75 k-points, further k-points of its own for the field's response): 12 s on 16 vCPUs (AMD EPYC).", "phono3py and FourPhonon, phonon Boltzmann transport with three-phonon scattering and randomly sampled four-phonon processes, after a fit of force constants to given forces (30 atoms, 147 three-phonon q-points): 6.6 min on 16 vCPUs (AMD EPYC).", "Together these used 4.6 vCPU-hours."]}}